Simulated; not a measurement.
{"series": "Core levels of the products of the adsorption of the hydrides of Si, P, S and Cl on bare α-Al₂O₃(0001)", "what_changes": "the element", "about": "These values are gathered from the members' own records, and the series may have further members that aren't given here. A pair of members is compared in the methods that have both. The methods disagree on it if two put it in opposite orders, each by more than any stated margin, and it's otherwise too close to tell if one is within that margin. Signs are counted likewise. A percentage is null where the mean size is within the margin. Agreement between methods doesn't show that they're right.", "quantities": [{"quantity": "shift of the named atom's line from the free molecule's, in eV", "methods_and_checks": ["Plane-wave PAW DFT in VASP 6.6.1, as the difference of total energies with and without a core hole, corrected on a surface for the hole's periodic images. Each functional takes the same structure, which r²SCAN+rVV10 in our DFT code relaxed, mostly from a learned potential's proposal. Each element's binding energies are tied to one measured line, so the functionals' agreement on their size shows little, and it's their changes between members that test them. The runs have a frozen core, and on our test molecules r²SCAN's 2p shifts of Al, Si, P and S were on average 6 to 7% larger than all-electron PySCF's, by up to 0.6 eV, and some metals' were off by as large a share or more. A small shift whose initial- and final-state parts nearly cancel can be off by a larger one. A member with unlike atoms of an element gives the sort that its note names. Unless the quantity names an element, that atom can be of another element from one member to the next, as the one that binds comes first. Outside metals each face has its own zero, its vacuum level, so a change of binding energy between faces includes that of their potentials, and spectra wouldn't show it as it stands. Members can differ in their site and coverage, and their own records have the known errors."], "members": [{"member": "SiH4", "note": "2p3/2 of Si in SiH3, bonded to 3 H, and to O of the surface; counted from free SiH4's Si bonded to 4 H; its sort is unchecked against measurements", "r²SCAN": -0.02, "HSE06": 0.03, "PBEsol": -0.14}, {"member": "H2S", "note": "2p3/2 of S in SH, bonded to H, and to Al of the surface; counted from free H2S's S bonded to 2 H; its sort is unchecked against measurements", "r²SCAN": -3.25, "HSE06": -3.26, "PBEsol": -3.17}, {"member": "HCl", "note": "2p3/2 of Cl, bonded to Al of the surface; counted from free HCl's Cl bonded to H; its sort is unchecked against measurements", "r²SCAN": -3.74, "HSE06": -3.77, "PBEsol": -3.69}], "agreement": {"margin": 0.1, "all methods": {"on_each_member's_sign": {"agree": 2, "disagree": 0, "too_close_to_tell": 1}, "on_each_pair's_order": {"agree": 3, "disagree": 0}}, "HSE06 against r²SCAN": {"on_each_member's_sign": {"agree": 2, "disagree": 0, "too_close_to_tell": 1}, "on_each_pair's_order": {"agree": 3, "disagree": 0}, "mean_difference": 0.00333, "mean_absolute_difference_as_percent_of_the_mean_size": 1.3, "mean_absolute_difference_in_changes_between_members_as_percent_of_their_mean_size": 2.2}, "PBEsol against r²SCAN": {"on_each_member's_sign": {"agree": 2, "disagree": 0, "too_close_to_tell": 1}, "on_each_pair's_order": {"agree": 3, "disagree": 0}, "mean_difference": 0.00333, "mean_absolute_difference_as_percent_of_the_mean_size": 3.6, "mean_absolute_difference_in_changes_between_members_as_percent_of_their_mean_size": 5.4}}}, {"quantity": "shift from the substrate's own line, of a surface atom that the species has changed, in eV", "methods_and_checks": ["Plane-wave PAW DFT in VASP 6.6.1, as the difference of total energies with and without a core hole, corrected on a surface for the hole's periodic images. Each functional takes the same structure, which r²SCAN+rVV10 in our DFT code relaxed, mostly from a learned potential's proposal. Each element's binding energies are tied to one measured line, so the functionals' agreement on their size shows little, and it's their changes between members that test them. The runs have a frozen core, and on our test molecules r²SCAN's 2p shifts of Al, Si, P and S were on average 6 to 7% larger than all-electron PySCF's, by up to 0.6 eV, and some metals' were off by as large a share or more. A small shift whose initial- and final-state parts nearly cancel can be off by a larger one. A member with unlike atoms of an element gives the sort that its note names. Unless the quantity names an element, that atom can be of another element from one member to the next, as the one that binds comes first. Outside metals each face has its own zero, its vacuum level, so a change of binding energy between faces includes that of their potentials, and spectra wouldn't show it as it stands. Members can differ in their site and coverage, and their own records have the known errors."], "members": [{"member": "SiH4", "note": "1s of surface O bonded to 2 Al, and to Si of the species; its sort is unchecked against measurements", "r²SCAN": 1.9, "HSE06": 1.91, "PBEsol": 1.82}, {"member": "H2S", "note": "2p3/2 of surface Al bonded to 3 O, and to S of the species; its sort is unchecked against measurements", "r²SCAN": -0.3, "HSE06": -0.25, "PBEsol": -0.19}, {"member": "HCl", "note": "2p3/2 of surface Al bonded to 3 O, and to Cl of the species; its sort is unchecked against measurements", "r²SCAN": 0.01, "HSE06": 0.06, "PBEsol": 0.09}], "agreement": {"margin": 0.1, "all methods": {"on_each_member's_sign": {"agree": 2, "disagree": 0, "too_close_to_tell": 1}, "on_each_pair's_order": {"agree": 3, "disagree": 0}}, "HSE06 against r²SCAN": {"on_each_member's_sign": {"agree": 2, "disagree": 0, "too_close_to_tell": 1}, "on_each_pair's_order": {"agree": 3, "disagree": 0}, "mean_difference": 0.0367, "mean_absolute_difference_as_percent_of_the_mean_size": 5.0, "mean_absolute_difference_in_changes_between_members_as_percent_of_their_mean_size": 1.8}, "PBEsol against r²SCAN": {"on_each_member's_sign": {"agree": 2, "disagree": 0, "too_close_to_tell": 1}, "on_each_pair's_order": {"agree": 3, "disagree": 0}, "mean_difference": 0.0367, "mean_absolute_difference_as_percent_of_the_mean_size": 12.2, "mean_absolute_difference_in_changes_between_members_as_percent_of_their_mean_size": 8.6}}}]}